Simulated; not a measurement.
{"formula": "Y3SiTe2", "space_group": "Immm", "property": "optical response and colour of a metal", "method": {"name": "r²SCAN+rVV10", "program": "dft", "known_error": "In our tests on 21 metals, its reflectance near 633 nm missed the measured one by 4 percentage points in the median, but by 19 to 28 in copper, TiN and AuAl₂, and in an earlier test by 38 in VN."}, "notes": ["The spectrum is that of independent particles, without local fields or spin–orbit coupling. The free electrons' damping isn't calculated, but taken as 0.1 eV. The transitions between bands are smeared by 0.1 eV, and their lifetimes, which would smooth peaks and dips, are left out.", "A reflectance is a flat surface's at normal incidence, and the colour is that of its mirror reflection in daylight. They and ε are means over polarisations. The film is free-standing and has that mean ε, and the sunlight is AM1.5G. The sphere is far smaller than the wavelength, and a value for a range is a mean over photon energy.", "The lowest plasmon is taken as the first energy at which ε₁ rises through zero with an ε₂ under 2, or under 5 if that zero is sharp. The strongest peak of energy loss can lie far higher."], "structure": {"cell": {"a": 4.247, "b": 6.022, "c": 13.027}, "sites": [["Y", "2a", 0, 0, 0], ["Y", "4i", 0, 0, 0.3546], ["Si", "2d", 0.5, 0, 0.5], ["Te", "4j", 0.5, 0, 0.1735]], "relaxed_in": "r²SCAN+rVV10", "starting_structure": "a calculated one, made by putting other elements into a structure from the Materials Project or the Crystallography Open Database and relaxing it with the learned potential PET-OMat"}, "values": {"unscreened_plasma_energy_of_free_electrons_eV": 3.68, "least_unscreened_plasma_energy_over_polarisations_eV": 3.26, "polarisation_of_plasmon_and_onset": "along b", "lowest_plasmon_eV": 1.08, "interband_onset_eV": null, "width_of_clear_window_above_plasmon_eV": 0.04, "reflectance_percent": {"450 nm": 32, "550 nm": 35, "633 nm": 34, "650 nm": 34}, "permittivity_at_633_nm": {"ε1": 7.8, "ε2": 9.2}, "interband_ε2": {"0.5 eV": 2.8, "0.75 eV": 1.0, "1 eV": 1.0, "1.25 eV": 3.0, "1.5 eV": 5.0, "2 eV": 9.1, "3 eV": 7.8, "5 eV": 8.2}, "colour_CIELAB": {"L*": 65, "a*": -1, "b*": 3, "C*": 3}, "sunlight_absorbed_by_an_opaque_piece_percent": 62, "daylight_through_a_10_nm_film_percent": 42, "width_of_hyperbolic_range_eV": 0.0, "absorption_of_a_small_sphere_in_water_um2_per_um3": {"400 to 700 nm": 13, "700 to 1350 nm": 9.0}, "mean_interband_ε2_from_800_to_2500_nm": 2.3}, "ground_state": {"method": "r²SCAN+rVV10", "program": "dft", "energy_above_hull_meV_per_atom": 20, "magnetic_order": "none"}, "notes_on_the_results": {"notes": ["The free electrons' plasma energy is 3.68 eV (3.7 along a, 4.0 along b and 3.3 along c). The plasmon is given for light polarised along b, where the crystal conducts best. With the transitions between bands, the lowest plasmon lies at 1.08 eV, where that polarisation's ε₁ rises through zero and ε₂, with the free electrons' part, is 1.9. By axis, the lowest plasmons are: none under 8 eV (a zero at 1.03 eV is too damped) along a, 1.08 eV along b and 0.96 eV along c.", "Up to 8 eV, the mean ε₂ of the transitions between bands has local peaks of 9.4 at 2.2 eV, 9.3 at 3.5 eV and 8.9 at 6.0 eV. For light polarised along b, the ε₂ of the transitions between bands is already over 1 at 0.3 eV, the lowest energy that is looked at, so no onset is given. But it falls under 1 higher up. Counting only energies below 5 eV, it stays there longest from 0.74 eV, and that stretch ends at 1.11 eV. It stays under 1 from the plasmon up to 1.11 eV, which is a clear window of 0.04 eV, less than the transitions are smeared by.", "At 633 nm, by axis, ε is 7.5 + 7.5i along a, 5.0 + 7.5i along b and 11 + 13i along c. Depending on the polarisation, it reflects 32% along a, 31% along b and 41% along c, a contrast of 10 points.", "Between 0.5 and 5 eV, a small sphere of it in water absorbs with its most prominent peak at 0.99 eV, where its cross-section for each volume is 27 μm² per μm³ and ε is −3.8 + 2.2i for the polarisation that absorbs most. By 5 eV that cross-section has risen further, to 43. The sphere's plasmon needs ε₁ near −3.5 and a small ε₂.", "From 6.00 eV to 6.17 eV, ε₁ is negative for one polarisation and positive for another, and that is the widest of several such stretches. But to count as hyperbolic it has to be larger in size than ε₂ in both, and no such range is 0.05 eV wide. Within that stretch it comes nearest at 6.03 eV, where ε is −0.36 + 9.4i along a, 0.24 + 8.3i along b and 0.26 + 8.7i along c.", "The remaining notes are on the crystal's structure and ground state.", "The crystal lies 20 meV per atom above another structure of this formula, one built by analogy with a form of Nd₃SiTe₂, in space group Fddd."]}, "run_times": {"this_property": ["r²SCAN+rVV10 single point with independent-particle optics (6 atoms, 432 k-points, 61 empty bands, k·p interpolation between the k-points): 20 min on 4 vCPUs (AMD EPYC)."]}}